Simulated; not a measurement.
{"formula": "Lu2Sn2O7", "space_group": "Fd-3m", "property": "point defect", "of": {"defect": "interstitial Sn"}, "method": {"name": "r²SCAN supercell at one k-point, searched from several starting structures in PBEsol, relaxed in VASP, given its energies by single points in our DFT code, corrected for its size, and set against HSE06's band edges", "program": "VASP 6.6.1 for the supercells' structures, with our DFT code for their energies, our DFT code for the band edges and the permittivity, and pydefect 0.10.1 for the correction", "known_error": "This sort of defect wasn't checked systematically, but donors' levels deeper than 0.1 eV were 0.4 eV from measured ones on average, and anion vacancies' 0.6 eV; formation energies were 0.5 eV off for Schottky and Frenkel pairs, nearly all in halides, and a like calculation of neutral oxygen vacancies was 0.8 eV off. All those tests but the oxygen vacancies' had VASP's energies for the supercells, and not our DFT code's. The cells weren't relaxed again in our DFT code, which would usually change the energies only slightly. A capture's relaxation and emission peak are more sensitive to that."}, "notes": ["The remaining notes are on the crystal's structure and ground state.", "The gap in r²SCAN is typically 20 to 30% too narrow, by our tests."], "caution": "Some of these results are doubtful; see the notes after them.", "structure": {"origin_choice": 2, "cell": {"a": 10.3}, "sites": [["Lu", "16c", 0, 0, 0], ["Sn", "16d", 0.5, 0.5, 0.5], ["O", "8a", 0.125, 0.125, 0.125], ["O", "48f", 0.4098, 0.125, 0.125]], "relaxed_in": "r²SCAN", "starting_structure": "a calculated one from the Materials Project"}, "values": {"host_band_gap_eV": 4.42, "stable_charges": [4, 2, 1, 0], "further_charges_may_be_stable": true, "transition_levels": [{"charges": "+4/+2", "above_valence_band_eV": 2.46, "below_conduction_band_eV": 1.96}, {"charges": "+2/+1", "above_valence_band_eV": null, "below_conduction_band_eV": null}, {"charges": "+1/0", "above_valence_band_eV": 4.2, "below_conduction_band_eV": 0.22}], "formation_energy_with_fermi_level_at_valence_band_top_eV": {"+4": -5.24, "+3": -2.4, "+2": -0.31, "+1": null, "0": 7.62}, "formation_energy_with_fermi_level_in_mid_gap_eV": 3.6, "growth_for_these_energies": {"favours_the_defect": "most", "chemical_potentials_from_elements_at_0_K_eV": {"Sn": 0.0}, "in_equilibrium_with": ["elemental Sn"]}, "opposite_growth": {"chemical_potentials_from_elements_at_0_K_eV": {"Sn": -3.51}, "in_equilibrium_with": ["O₂ gas at 1000 K and 1 bar", "solid Lu₂O₃ from the Materials Project"], "adds_to_formation_energy_eV": 3.51}, "unpaired_electrons": {"+4": 0, "+2": 0, "+1": null, "0": 0}, "capture_of_a_carrier": {"charge_before": 3, "captures": "electron", "zero_phonon_line_eV": 2.33, "relaxation_energy_eV": 1.34, "mean_phonon_energy_meV": 50, "huang_rhys_factor": 26.9, "classical_barrier_to_nonradiative_capture_eV": 0.19, "emission_peak_if_radiative_eV": 1.0, "emission_width_at_300_K_eV": 0.7}}, "ground_state": {"method": "r²SCAN", "program": "our DFT code", "energy_above_hull_meV_per_atom": 0, "magnetic_order": "none"}, "notes_on_the_results": {"notes": ["Charges from +4 to 0 were calculated, in a supercell of 88 atoms whose images lie 10.3 Å apart. There, at one mean-value k-point, away from Γ, VASP relaxed 19 defect structures with PBEsol, and then, with r²SCAN, the best at each charge that the defect held. A relaxation stops, often at its first step in the second functional, once it is predicted to gain under 4 meV more in the first or 8 meV in the second, and that gain is counted. One that runs out of steps may have up to 50 meV left. The size correction (after Kumagai and Oba) uses a static permittivity of 21.", "Aligned by the mean electrostatic potential, HSE06's valence-band top lies 0.72 eV below r²SCAN's, and its conduction-band bottom 0.21 eV above r²SCAN's, whose gap is 3.49 eV with the supercell's settings. These values leave out spin–orbit coupling, which narrows the ground state's gap by 0.02 eV. Unless it is said below, a deep level stays put while those edges move, so its depth changes by that edge's shift.", "The formation energies and levels are from single points in our DFT code with r²SCAN, at the same k-point, on the structures that VASP relaxed: the perfect cell's and the defect's at charges of +4, +3, +2, +1 and 0. The elements' energies are our DFT code's too, as the chemical potentials are. The structures, the spins, the orbitals that decide which states count and the relaxation that follows a capture are VASP's. So are r²SCAN's own gap and band edges above.", "The level (+4/+2) takes more than one electron at once (negative U), and there the charge +3 lies 0.38 eV higher.", "At a charge of +2, it has 4 O at 2.10 to 2.27 Å, and 2 O atoms have moved 0.7 to 1.0 Å off their sites. At a charge of +1, with one unpaired electron and 43% of the atoms' spin on one Sn, it has 4 O at 2.21 to 2.33 Å, and one Lu atom has moved 1.5 Å away from it. At a charge of +4, it has 6 O at 2.02 to 2.14 Å. At a charge of 0, it has 4 O at 2.29 to 2.38 Å, and one Lu atom has moved 1.4 Å away from it.", "At a charge of +3 the defect can capture an electron from the conduction-band bottom, which frees 2.33 eV. The atoms then move, by 5.0 amu^½ Å in mass-weighted distance, and give 1.34 eV to phonons, so the emission peaks at 1.00 eV. Of that relaxation, 0.41 eV is the correction for the cell's size, mostly for the ions' polarisation beyond it. The motion and its forces are only those within the cell. By the forces that set off that motion, the phonons' mean energy is 50 meV, and so the Huang–Rhys factor is 27. That makes the band 0.61 eV wide at half its height in the cold, and 0.70 eV at 300 K. The two states' parabolas cross 0.19 eV up, which is the classical barrier to capture without light. Any error in HSE06's gap passes into these energies. This capture is at the level (+3/+2), 2.08 eV above the valence-band top and 2.33 eV below the conduction-band bottom. That isn't among the levels above, since the state at a charge of +3 misses being stable by 0.38 eV where it comes nearest. In that state, with one unpaired electron and 55% of the atoms' spin on one Sn and one O, it has 5 O at 2.07 to 2.28 Å. Stiff modes rule the phonons' mean energy, so the Huang–Rhys factor is a lower bound. In our tests in GaN, this method's emission peaks were 0.15 to 0.9 eV too low.", "No run was made at a negative charge, since the search stops where PBEsol shows no level of the defect's own for more electrons, so such a state isn't ruled out.", "O₂ is taken as no richer than at 1000 K and 1 bar, and all else is at 0 K. With the Fermi level near enough to the valence-band top its energy is below zero, so it would form until it had pushed the Fermi level back.", "The size correction reaches 2.4 eV, so the energy at a charge of +4 is less sure. Each charge's spin was chosen at a k-point that splits degenerate levels, and in PBEsol unless another came close there, so a higher one may be the true one. Only its likeliest places were calculated, so a lower one may have been missed. Only the nearest neighbours are listed, so longer bonds may be left out. HSE06 often makes so wide a gap too narrow, by a few tenths of an eV or, in the widest, by over 2 eV, so levels may lie further from one edge or both than is given, and one just inside the true gap may be missed. The edges' error also passes into the formation energies of charged states, and of those with a shallow or localised carrier.", "At some charges this defect may be lower with a carrier that traps itself beside it, since such a trap wasn't sought at every charge. So the values that this is likeliest to change aren't given, and the others are for the structures that were found."]}, "run_times": {"this_property": ["Our DFT code, r²SCAN single point, 7 runs: from 11 s (22 atoms, 4×4×4 k-mesh) to 3.7 min (89 atoms, 1 k-point, spin-polarised, charged cell) on 4 vCPUs, summing to 14 min.", "Our DFT code, HSE06 single point (22 atoms, 3×3×3 k-mesh): 21 s on 16 vCPUs (AMD EPYC).", "Our DFT code, r²SCAN single point with band energies (22 atoms, 4×4×4 k-mesh, bands at 4 k-points): 11 s on 4 vCPUs (AMD EPYC).", "Our DFT code, r²SCAN DFPT Γ-point phonons, permittivity and Born charges with their ground state (22 atoms, 4×4×4 k-mesh, further k-points of its own for the field's response): 65 s on 16 vCPUs (AMD EPYC).", "pydefect, finite-size charge corrections, 20 runs: 2 to 4 s each on 4 vCPUs, summing to 53 s.", "Its runs, timed or not, include those on the perfect crystal, and any on an element, but not those behind its hull of competing phases."]}}